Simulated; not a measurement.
{"formula": "Mg4ZnSe5", "space_group": "R3m", "property": "point defect", "of": {"defect": "interstitial H"}, "method": {"name": "r²SCAN+rVV10 supercell at one k-point, searched from several starting structures in PBEsol, corrected for its size, and set against HSE06's band edges", "program": "VASP 6.6.1, with our DFT code for the band edges and the permittivity, and pydefect 0.10.1 for the correction", "known_error": "Hydrogen's levels were 0.07 eV from measured ones on average in eight semiconductors, though in wide gaps it came out deep where a shallow state is also seen; formation energies were 0.5 eV off for Schottky and Frenkel pairs, nearly all in halides, and a like calculation of neutral oxygen vacancies was 0.8 eV off."}, "notes": ["Charges from +1 to −1 were calculated, in a supercell of 70 atoms whose images lie 11.0 Å apart. There, at one mean-value k-point, away from Γ, VASP relaxed eleven defect structures with PBEsol, and then, with r²SCAN+rVV10, the best at each charge that the defect held. A relaxation stops, often at its first step in the second functional, once it is predicted to gain under 4 meV more in the first or 8 meV in the second, and that gain is counted. One that runs out of steps may have up to 50 meV left. The size correction (after Kumagai and Oba) uses a static permittivity of 7.0 to 7.3 by axis.", "H₂ is taken as no richer than at 1000 K and 1 bar, and all else is at 0 K.", "Only its likeliest places were calculated, so a lower one may have been missed. Only the nearest neighbours are listed, so longer bonds may be left out. HSE06 often makes so wide a gap too narrow, by a few tenths of an eV or, in the widest, by over 2 eV, so levels may lie further from one edge or both than is given, and one just inside the true gap may be missed. The edges' error also passes into the formation energies of charged states, and of those with a shallow or localised carrier.", "The remaining notes are on the crystal's structure and ground state.", "The gap in r²SCAN+rVV10 is typically 20 to 30% too narrow, by our tests."], "structure": {"cell": {"a": 4.146, "c": 50.966}, "sites": [["Mg", "3a", 0, 0, 0], ["Mg", "3a", 0, 0, 0.1979], ["Mg", "3a", 0, 0, 0.4011], ["Mg", "3a", 0, 0, 0.5989], ["Zn", "3a", 0, 0, 0.7994], ["Se", "3a", 0, 0, 0.1475], ["Se", "3a", 0, 0, 0.3508], ["Se", "3a", 0, 0, 0.5486], ["Se", "3a", 0, 0, 0.7514], ["Se", "3a", 0, 0, 0.9497]], "relaxed_in": "r²SCAN+rVV10", "starting_structure": "a calculated one from the Alexandria database"}, "values": {"host_band_gap_eV": 3.05, "stable_charges": [1, -1], "transition_levels": [{"charges": "+1/-1", "above_valence_band_eV": 1.6, "below_conduction_band_eV": 1.45}], "formation_energy_with_fermi_level_at_valence_band_top_eV": {"+1": 0.59, "0": 2.71, "-1": 3.79}, "formation_energy_with_fermi_level_in_mid_gap_eV": 2.12, "growth_for_these_energies": {"favours_the_defect": "most", "chemical_potentials_from_elements_at_0_K_eV": {"H": -0.71}, "in_equilibrium_with": ["H₂ gas at 1000 K and 1 bar"]}}, "ground_state": {"method": "r²SCAN+rVV10", "program": "our DFT code", "energy_above_hull_meV_per_atom": 30, "magnetic_order": "none"}, "notes_on_the_results": {"notes": ["Aligned by the mean electrostatic potential, HSE06's valence-band top lies 0.35 eV below r²SCAN+rVV10's, and its conduction-band bottom 0.17 eV above r²SCAN+rVV10's, whose gap is 2.53 eV with the supercell's settings. Unless it is said below, a deep level stays put while those edges move, so its depth changes by that edge's shift.", "The level (+1/−1) takes more than one electron at once (negative U), and there the charge 0 lies 0.52 eV higher.", "At a charge of +1, it has 1 Se at 1.53 Å. At a charge of −1, it has 4 Mg at 2.12 to 2.25 Å."]}, "run_times": {"this_property": ["Our DFT code, r²SCAN single point, 2 runs (10 atoms): 6 s (49 k-points) and 10 s (196 k-points) on 4 vCPUs (AMD EPYC 9R45).", "Our DFT code, r²SCAN single point with band energies, 3 runs (10 atoms): from 6 s (49 k-points, bands at 3 k-points) to 13 s (49 k-points, bands at 28 k-points) on 4 vCPUs, summing to 28 s.", "Our DFT code, HSE06 single point (10 atoms, 49 k-points): 31 s on 16 vCPUs (Intel Xeon).", "Our DFT code, r²SCAN DFPT Γ-point phonons, permittivity and Born charges with their ground state (10 atoms, 100 k-points, further k-points of its own for the field's response): 3.6 min on 4 vCPUs (Intel Xeon).", "pydefect, finite-size charge corrections, 11 runs: 2 s each on 4 vCPUs (AMD EPYC), summing to 22 s.", "Its runs, timed or not, include those on the perfect crystal, and any on an element, but not those behind its hull of competing phases."]}}